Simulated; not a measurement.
{"formula": "InTiI4", "space_group": "C2/m", "property": "refractive index and optical absorption", "method": {"name": "r²SCAN+U+rVV10 by independent particles, moved to HSE06's gap, without excitons, local fields, phonons or spin–orbit coupling", "program": "dft", "known_error": "We have no test on magnets, and in our tests on 54 other crystals with direct gaps over 1.2 eV, it missed the refractive index measured below the gap by 3% on average."}, "notes": ["In a magnet one shift for all transitions is crude, and those within an ion's own shell, which colour many such crystals, are missing. Local fields would lower the index and the absorption most for light polarised perpendicular to its layers. In our tests on four layered semiconductors, that index less the one within the layers was 0.2 to 0.6 too high, so a large birefringence may be half the real one, and a small one many times too small or of the wrong sign. If p, d or f levels of I form a band edge, spin–orbit coupling mixes them, which can brighten a weak or forbidden transition, though not one that parity forbids, and can shrink the spread between polarisations.", "Spin–orbit coupling, which is left out, narrows the band gap by an estimated 0.07 eV, and may move the onsets by as much.", "HSE06 can hold up moments and open a false gap in a compound that is really a metal, as many with one d electron or a mixed valence are.", "The onsets share the error of HSE06's gap. In our tests on 44 magnetic insulators of 3d metals, HSE06 missed the measured gap, mostly an edge of absorption, by 0.7 eV on average, and was usually too wide.", "The remaining notes are on the crystal's structure and ground state.", "In our tests on five chlorides and bromides, the gap in r²SCAN with a U was up to 1.5 eV too narrow.", "r²SCAN+U+rVV10 can choose the wrong magnetic order, or give one to a crystal that really has none.", "A U can give moments to a compound with one d electron that really has none, as it does the metal SrVO₃, and VO₂, whose ions really pair."], "values": {"refractive_index_at_long_wavelengths": 2.53, "electronic_permittivity": 6.46, "refractive_index_at_589_nm": 2.9, "refractive_index_at_589_nm_by_polarisation": {"along b": 2.45, "at 15° from a": 2.56, "at 31° from c": 3.53}, "birefringence_at_long_wavelengths": 0.578, "birefringence_at_589_nm": 1.082, "abbe_number": null, "onset_of_direct_absorption_at_1_per_μm_eV": 1.48, "onset_above_band_gap_eV": 0.38, "onset_of_direct_absorption_at_10_per_μm_eV": 1.88, "direct_absorption_at_589_nm_per_μm": 23, "efficiency_of_an_ideal_solar_cell_0.5_μm_thick_by_direct_absorption_percent": 22.2}, "structure": {"cell": {"a": 13.558, "b": 4.203, "c": 8.297, "beta": 105.49}, "sites": [["In", "2a", 0, 0, 0], ["Ti", "2d", 0, 0.5, 0.5], ["I", "4i", 0.1191, 0, 0.4074], ["I", "4i", 0.3653, 0, 0.1816]], "relaxed_in": "r²SCAN+U+rVV10 (U = 1.4 eV on Ti)", "starting_structure": "a calculated one from the Alexandria database"}, "ground_state": {"method": "r²SCAN+U+rVV10", "program": "dft", "energy_above_hull_meV_per_atom": 39, "magnetic_order": "antiferromagnetic"}, "notes_on_the_results": {"notes": ["Every transition is moved up by 0.59 eV, which makes the least direct gap 1.41 eV, as in HSE06. The band gap in HSE06 is 1.10 eV, and without phonons nothing is absorbed between the two.", "The transition across r²SCAN+U+rVV10's least direct gap is weak: its Kane energy 2|p|²/m is 0.14 eV, as a mean over polarisations. The first transition at that point whose mean Kane energy is 1 eV or more lies 2.75 eV higher.", "Some polarisation reaches 1 per μm at 1.42 eV, and at 2.46 eV all of them do, a spread of 1.05 eV. The first polarisation lies along b and the last perpendicular to the bc plane, 90° apart.", "Up to 8 eV, the mean ε₂, smoothed by 0.1 eV, has peaks of 5.9 at 2.1 eV, 2.7 at 2.9 eV, 8.0 at 5.5 eV and 5.3 at 6.6 eV.", "Light of 589 nm lies above the direct gap, so the index there is the real part of a complex one, which we haven't tested and which can change fast with the wavelength. The mean index doesn't rise from 656 nm to 486, where it is 3.03 and 2.47, so it has no Abbe number.", "The mean indices, the absorption, its onsets and the efficiency are from n and k averaged over the three principal polarisations, whose permittivities are the eigenvalues of the complex tensor. The electronic permittivity is the mean of those eigenvalues in the static limit, and so needn't be the mean index squared. At 589 nm the three polarisations have indices of 2.45, 2.47 and 3.77, and coefficients 4πk/λ of 12, 0.80 and 57 per μm. The principal polarisations aren't all linear here, so their indices differ from those of linear ones, which give the birefringence. The onsets that are given for single polarisations are for linear ones, which needn't be these. Where the polarisations differ much, a real film or powder can be far from their mean, depending on its grains' size and orientation.", "Sunlight (AM1.5G) offers 44.2 mA/cm² above the band gap of 1.10 eV, of which a film 500 nm thick on a mirror, with no reflection at its front, absorbs 30.2 by direct transitions. With only the radiative loss of a perfect absorber with that gap, a film's efficiency would be 22.2%. With so indirect a gap a real film also absorbs with a phonon's help, as silicon does, and could be far more efficient."]}, "run_times": {"this_property": ["HSE06 single point with band energies (12 atoms, 25 k-points, bands at 6 k-points, spin-polarised): 92 s on 16 vCPUs (Intel Xeon).", "r²SCAN+U+rVV10 single point with independent-particle optics (12 atoms, 96 k-points, 180 bands, k·p interpolation between the k-points, spin-polarised): 1.9 min on 16 vCPUs (Intel Xeon).", "r²SCAN+U+rVV10 single point with independent-particle optics (12 atoms, 96 k-points, 1 k-point for the optics, 32 empty bands, spin-polarised): 1.9 min on 16 vCPUs (Intel Xeon).", "Together these used 85 vCPU-minutes."]}}